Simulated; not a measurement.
{"formula": "NiGa2GeO6", "space_group": "C2/c", "property": "electric field gradients and quadrupole couplings", "method": {"name": "r²SCAN+U (U = 2.4 eV on Ni)", "program": "our DFT code", "known_error": "In our tests on 74 crystals, none a known magnet or with a U, 83 quadrupole couplings lay typically 10% from the measured ones, but small ones can be far off, and in four salts with nearly degenerate d orbitals Fe's Mössbauer splittings were mostly 1.6 to 3 times too large."}, "notes": ["The gradients are for atoms at rest. Vzz is the tensor's principal value of largest size. A coupling is the size of eQVzz/h, for the isotope's tabulated quadrupole moment Q (Stone, IAEA, INDC(NDS)-0833, 2021). A site's number counts its element's sites in the structure's order.", "The gradient at Ni is less sure than the known error says. In our repeats of gradients over 0.3 × 10²¹ V/m² that passed our other checks, our DFT code's and VASP's sizes differed by over a quarter at 17 of 48 sites of Ni and 12 of 44 of Ir, against 4% of all others.", "The gradients are those of the magnetic state, whose order, uneven filling of the orbitals or slight distortion can give a site a gradient or an asymmetry that the structure's symmetry forbids. Where it makes a site's atoms differ, the largest is given. An NQR line leaves out the hyperfine field of that order, which would split it.", "The remaining notes are on the crystal's structure and ground state.", "In our tests on oxides of divalent Mn or Ni, the gap in r²SCAN with a U was mostly too narrow, by up to 1.8 eV.", "r²SCAN+U can choose the wrong magnetic order, or give one to a crystal that really has none."], "caution": "Some of these results are doubtful; see the notes after them.", "values": {"sites": {"Ni": {"Vzz_1e21_V_per_m2": 1.67, "asymmetry": 0.2, "isotope": "61Ni", "quadrupole_coupling_size_MHz": 6.55, "highest_NQR_line_MHz": 3.3}, "Ga": {"Vzz_1e21_V_per_m2": -5.58, "asymmetry": 0.69, "Vzz_axis": "at 26° to its shortest bond (to O)", "isotope": "69Ga", "quadrupole_coupling_size_MHz": 23.1, "highest_NQR_line_MHz": 12.4}, "Ge": {"Vzz_1e21_V_per_m2": -7.41, "asymmetry": 0.1, "isotope": "73Ge", "quadrupole_coupling_size_MHz": 35.1, "highest_NQR_line_MHz": 5.85}, "O1": {"Vzz_1e21_V_per_m2": -9.83, "asymmetry": 0.96, "isotope": "17O", "quadrupole_coupling_size_MHz": 6.09, "highest_NQR_line_MHz": 1.62}, "O2": {"Vzz_1e21_V_per_m2": 5.67, "asymmetry": 0.94, "isotope": "17O", "quadrupole_coupling_size_MHz": 3.51, "highest_NQR_line_MHz": 0.937}, "O3": {"Vzz_1e21_V_per_m2": -11.1, "asymmetry": 0.26, "isotope": "17O", "quadrupole_coupling_size_MHz": 6.88, "highest_NQR_line_MHz": 2.04}}}, "structure": {"cell": {"a": 9.361, "b": 8.756, "c": 5.116, "beta": 98.01}, "sites": [["Ni", "4e", 0, 0.0858, 0.25], ["Ga", "8f", 0.1879, 0.4022, 0.2951], ["Ge", "4e", 0, 0.7361, 0.25], ["O", "8f", 0.106, 0.252, 0.082], ["O", "8f", 0.1136, 0.1006, 0.6285], ["O", "8f", 0.1284, 0.4129, 0.6298]], "relaxed_in": "r²SCAN+U (U = 2.4 eV on Ni)", "starting_structure": "a calculated one from the Alexandria database"}, "ground_state": {"method": "r²SCAN+U", "program": "our DFT code", "energy_above_hull_meV_per_atom": 30, "magnetic_order": "antiferromagnetic"}, "notes_on_the_results": {"notes": ["By Löwdin's projections, Ga's p orbital along the axis of Vzz holds 0.44 electrons, and the two across it 0.41 each on average. These counts move charge from anions to cations, so they compare only between sites with like neighbours, and to about 0.03 electron. In our tests an imbalance of under 0.2 electron followed the gradient poorly.", "Where the asymmetry is near 1, Vzz's sign and axis say little."]}, "run_times": {"this_property": ["Our DFT code, r²SCAN+U single point with electric field gradients (40 atoms, 96 k-points, spin-polarised): 43 s on 16 vCPUs (AMD EPYC).", "Our DFT code, r²SCAN+U single point (40 atoms, 96 k-points, spin-polarised): 90 s on 16 vCPUs (AMD EPYC).", "Together these used 35 vCPU-minutes."]}}